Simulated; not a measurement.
{"formula": "Tb3CuSiSe7", "space_group": "P6_3", "property": "point defect", "of": {"defect": "Cu on Tb's site"}, "method": {"name": "HSE06 supercell at one k-point, with the atoms held where r²SCAN left them after a search in PBEsol, and corrected for its size, with a higher spin's energy counted from its closed shell's by a second code", "program": "VASP 6.6.1, with our DFT code for the band gap and the permittivities, our DFT code for the energy of a higher spin against its closed shell, and pydefect 0.10.1 for the correction", "known_error": "This sort of defect wasn't checked systematically, but donors' levels deeper than 0.1 eV were 0.3 eV from measured ones on average, and anion vacancies' 0.5 eV. None of those checks against measurement had a state whose energy was counted from its closed shell's by a second code, as one is here."}, "notes": ["Charges from 0 to −4 were calculated, in a supercell of 48 atoms whose images lie 10.3 Å apart. There, at one mean-value k-point, away from Γ, VASP relaxed 18 defect structures with PBEsol, and then, with r²SCAN, the best at each charge that the defect held. A relaxation stops, often at its first step in the second functional, once it is predicted to gain under 4 meV more in the first or 8 meV in the second, and that gain is counted. One that runs out of steps may have up to 50 meV left. The size correction (after Kumagai and Oba) uses a static permittivity of 15.8 to 17.4 by axis.", "VASP then ran HSE06 on four of the defect's structures and on the perfect cell, with the atoms held. Those are the states that were stable in r²SCAN or might become so, with any other spin that lay lowest in PBEsol but that neither of the two could hold, and the hybrid hasn't tested any other charge. The valence-band top is the perfect cell's highest level, moved by r²SCAN's step from its k-point to the true top, and the gap of 2.4 eV is HSE06's by our DFT code. The 4f electrons of Tb are held in the core, so any band edge, level or trapping that they would bring is left out.", "The remaining notes are on the crystal's structure and ground state.", "Tb is calculated as trivalent, with its 4f electrons held in the core, so their moment and levels are left out. Its PAW file is pslibrary's, regenerated with an added f projector that was set by agreement with VASP.", "r²SCAN puts Cu's and Ag's filled d levels too high, so such a compound's gap is typically 0.6 to 1.1 eV too narrow, and can close."], "caution": "Some of these results are doubtful; see the notes after them.", "values": {"host_band_gap_eV": 2.35, "stable_charges": [0, -1, -2], "further_charges_may_be_stable": true, "transition_levels": [{"charges": "0/-1", "above_valence_band_eV": 0.34, "below_conduction_band_eV": 2.01}, {"charges": "-1/-2", "above_valence_band_eV": 0.9, "below_conduction_band_eV": 1.45}]}, "structure": {"cell": {"a": 10.329, "c": 6.017}, "sites": [["Tb", "6c", 0.1328, 0.3562, 0], ["Cu", "2a", 0, 0, 0.452], ["Si", "2b", "1/3", "2/3", 0.5903], ["Se", "2b", "1/3", "2/3", 0.2162], ["Se", "6c", 0.0985, 0.2595, 0.468], ["Se", "6c", 0.1017, 0.5794, 0.7425]], "relaxed_in": "r²SCAN", "starting_structure": "a calculated one from the Materials Project"}, "ground_state": {"method": "r²SCAN", "program": "our DFT code", "energy_above_hull_meV_per_atom": 0, "magnetic_order_without_4f_moments": "none"}, "notes_on_the_results": {"notes": ["As the Fermi level rises through the gap, the defect's charge goes from 0 to −1, then −2. (0/−1) lies 0.34 eV above the valence-band top and 2.01 eV below the conduction-band bottom. (−1/−2) lies 0.90 eV above the valence-band top and 1.45 eV below the conduction-band bottom. No positive state was found to be stable in the gap.", "At a charge of −2, it has 3 Se at 2.37 to 2.44 Å and 1 Cu at 3.24 Å, where Tb had 8 Se at 2.87 to 3.32 Å and 1 Cu at 3.23 Å (of which 5 Se are now 3.47 to 4.30 Å away), and lies 1.5 Å off the site. At a charge of −1, with one unpaired electron and 42% of the atoms' spin on one Cu, it has 5 Se at 2.52 to 2.91 Å, where Tb had 8 Se at 2.87 to 3.32 Å and 1 Cu at 3.23 Å (of which 1 Cu is now 3.75 Å away and 4 Se are now 3.82 to 4.32 Å away), and lies 1.4 Å off the site. At a charge of 0, with two unpaired electrons and 56% of the atoms' spin on two Cu and two Se, it has 5 Se at 2.51 to 2.96 Å, where Tb had 8 Se at 2.87 to 3.32 Å and 1 Cu at 3.23 Å (of which 1 Cu is now 3.80 Å away and 4 Se are now 3.77 to 4.28 Å away), and lies 1.4 Å off the site.", "Where a closed shell's last filled and first empty orbitals lay close in energy and were at least partly localised, our DFT code relaxed it in r²SCAN both without spin and as a triplet. For the charge of 0, where they lay 0.21 eV apart, the triplet was then relaxed in VASP too, and there it lies 0.40 eV higher than the closed shell once the spread carriers have moved with the band edges (0.01 eV higher before). So the spin at 0 is unsure in r²SCAN. Our DFT code then ran HSE06 on both spins, each held at its own structure in r²SCAN. The higher spin's energy is VASP's for the closed shell plus our DFT code's difference, and its atoms' spins are our DFT code's, by Hirshfeld's partition. In HSE06 the triplet at 0 is 0.16 eV lower than the closed shell, and takes its place. At the closed shell's structure instead, the triplet lies 0.04 eV lower than the closed shell. No state with opposed spins and no net moment was sought.", "Where Cu has a partly filled d or f shell, its levels are less sure, since its structures and spins come from semilocal functionals, and a hybrid too can misplace such a shell. No run was made at a positive charge, since the search stops where PBEsol shows no level of the defect's own for more holes, so such a state isn't ruled out.", "Each charge's spin was chosen at a k-point that splits degenerate levels, and in PBEsol unless another came close there or a triplet was run as above, so a higher one may be the true one. Only the nearest neighbours are listed, so longer bonds may be left out."]}, "run_times": {"this_property": ["Our DFT code, r²SCAN single point (24 atoms, 36 k-points): 37 s on 4 vCPUs (Intel Xeon).", "Our DFT code, HSE06 single point with band energies (24 atoms, 36 k-points, bands at 2 k-points): 7.5 min on 32 vCPUs (Intel Xeon).", "Our DFT code, r²SCAN single point with band energies (24 atoms, 45 k-points, bands at 4 k-points): 41 s on 4 vCPUs (Intel Xeon).", "Our DFT code, r²SCAN DFPT Γ-point phonons, permittivity and Born charges with their ground state (24 atoms, 45 k-points, 288-point k-mesh for the field's response in a reduced basis): 69 min on 16 vCPUs (AMD EPYC).", "pydefect, finite-size charge corrections, 27 runs: 2 to 4 s each on 4 vCPUs (AMD EPYC), summing to 86 s.", "Our DFT code, r²SCAN relaxation of a supercell's atoms, to compare its spins, 2 runs (48 atoms, 1 k-point): 2.4 min (3 steps) and 8.0 min (spin-polarised, 4 steps) on 4 vCPUs (Intel Xeon).", "Our DFT code, HSE06 single point of a supercell, to compare its spins, 3 runs (48 atoms, 1 k-point): from 6.5 min to 12 min (spin-polarised) on 4 vCPUs (Intel Xeon), summing to 28 min.", "Its runs, timed or not, include those on the perfect crystal, and the semilocal search for the defect's structures."]}}